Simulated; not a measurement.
{"material": "amorphous Si₀.₈Hf₀.₂O₂ on monolayer WSe₂", "family": "amorphous insulators on monolayer channels", "design": {"channel": "WSe2", "host": "Si", "guest": "Hf", "share": 0.2, "nitrogen": 0}, "what": "one periodic stack of amorphous Si₀.₈Hf₀.₂O₂ and monolayer WSe₂, with two interfaces", "formula": "Hf9W12H8O94Se24Si36", "method": "A stack is periodic, with one perfect trigonal prismatic sheet of 12 formula units between the two faces of a film of the insulator. The film was melted and quenched alone by the learned potential PET-MAD, with every mass set to 25 u, and four hydrogens on each face, which extra anions balance (two H₂O in an oxide). Restraints kept it within 21 Å, the anions apart, and each hydrogen on an anion near its face. That potential, with D3's dispersion, laid the sheet on the film and set the stack's height. Then r²SCAN+rVV10 relaxed its atoms for up to about eight steps at Γ, and r²SCAN at one other k-point lined up the sheet and the film's middle by the potentials at their atoms. The insulator's edges are medians over 6 cells of the glass alone, which PET-MAD quenched and r²SCAN relaxed. They are from PBE0 with 1/ε∞ of exact exchange, in one snapshot of PET-MAD's zero-point and 300 K vibrations. The sheet is cut from the 2H crystal, as r²SCAN+rVV10 relaxes that. Its edges are the free sheet's in HSE06, each moved as spin–orbit coupling moves r²SCAN's. The code is our DFT code, but for the crystal, the spin–orbit shifts and the glass's ε∞, which are VASP's.", "check_against_measurements": {"summary": "This method failed its check, against 20 barriers for holes by photoemission on MoS₂ and WS₂ of one or more layers. A change of insulator was 1.31 eV off (root mean square), where 0.5 was allowed and predicting no change gives 1.28. The values were 1.0 eV off, and the worst, one each of TiO₂ and ZnO, 2.5 eV. Three changes of channel on silica were 0.95 eV off, against 0.57. Six conduction edges by internal photoemission were from 0.4 eV too low to 1.4 eV too high. These figures are from before hydrogen was tethered to the anions in the melt. The channel's gap, which the barrier for electrons subtracts, is unchecked, as are the density, the permittivity and the bonds.", "properties": {}}, "caveats": ["The barriers rest on the dipoles of the film's faces, which the potential and the assumed amount of hydrogen set, and the standard errors leave that out. The potential feels no long-range field, and nothing keeps a film unpolarised. So a stack's barriers are for the film's middle, between faces whose own can differ by 2 eV. An insulator that is grown on a sheet may meet it quite differently, and its screening of the sheet's gap isn't included.", "A stack has a gap if r²SCAN gives it over 0.3 eV at its one k-point. The others are averaged in, and the mean is unsound if they are the majority.", "By our own rule, a cell is partly crystallised if its cations' strongest Bragg peak is over half a perfect crystal's. Glassy ones have 0.15 to 0.4 of it, and some lie between.", "The hybrid's gaps of these glasses can miss those of real films by about 2 eV either way. Silica's is 9.9 eV against a measured 8.9 (Afanas'ev and Stesmans, 2000).", "The quick quench leaves defects in some films, such as molecules of water, or silicon with under four anions."], "against_photoemission": "This very pair wasn't compared. In the check's SiO₂ on multilayer WSe₂, the insulator's conduction edge over the channel's valence edge is 0.41 eV below one group's measured value. This design may miss by another amount.", "this_stack": {"electron_barrier_ev": 2.961, "hole_barrier_ev": 4.231, "r2scan_gap_at_one_k_point_ev": 2.273}, "mean_of_all_stacks": {"electron_barrier_ev": 2.256, "hole_barrier_ev": 4.937, "percent_with_a_gap": 93.75}, "partly_crystallised": false, "strongest_bragg_peak_of_the_cations": 0.192, "closest_pair_across_without_hydrogen": {"atoms": "Se–O", "angstrom": 2.85}, "hydrogens_on_no_anion": 0, "oxygens_with_two_or_more_hydrogens": 1, "silicons_with_under_four_anions": 0, "quench_ps": 13.8, "structure_from_learned_potential": {"lattice_angstrom": [[11.424, 0.0, 0.0], [-5.712, 9.894, 0.0], [0.0, 0.0, 27.213]], "sites_fractional": [["W", 0.1402, 0.6701, 0.0589], ["Se", 0.8074, 0.337, 0.9976], ["Se", 0.8074, 0.337, 0.1195], ["W", 0.308, 0.0042, 0.0585], ["Se", 0.9733, 0.6703, 0.9976], ["Se", 0.9716, 0.6697, 0.1194], ["W", 0.1408, 0.1709, 0.0584], ["Se", 0.8091, 0.8373, 0.9989], ["Se", 0.8064, 0.8373, 0.1195], ["W", 0.3062, 0.5036, 0.0588], ["Se", 0.9737, 0.1704, 0.9976], ["Se", 0.9745, 0.1706, 0.1198], ["W", 0.4735, 0.8373, 0.059], ["Se", 0.1404, 0.5041, 0.9976], ["Se", 0.1407, 0.5042, 0.1202], ["W", 0.4731, 0.3364, 0.0584], ["Se", 0.1407, 0.0034, 0.9974], ["Se", 0.1415, 0.0045, 0.1191], ["W", 0.6399, 0.6708, 0.059], ["Se", 0.307, 0.3374, 0.9973], ["Se", 0.3067, 0.3371, 0.1196], ["W", 0.8074, 0.0043, 0.0589], ["Se", 0.4734, 0.6703, 0.9981], ["Se", 0.4732, 0.6705, 0.1201], ["W", 0.6402, 0.1702, 0.0587], ["Se", 0.3069, 0.8367, 0.9976], ["Se", 0.3067, 0.8372, 0.1199], ["W", 0.8063, 0.5031, 0.0584], ["Se", 0.4747, 0.1709, 0.9973], ["Se", 0.4736, 0.1703, 0.1197], ["W", 0.9745, 0.8376, 0.059], ["Se", 0.64, 0.5047, 0.9981], ["Se", 0.6394, 0.5033, 0.1193], ["W", 0.9747, 0.3376, 0.0588], ["Se", 0.6406, 0.0032, 0.9977], ["Se", 0.6404, 0.0039, 0.1199], ["O", 0.4633, 0.4176, 0.2402], ["O", 0.0309, 0.6442, 0.2292], ["Si", 0.9676, 0.2485, 0.7481], ["O", 0.9672, 0.4744, 0.6948], ["Hf", 0.4794, 0.2977, 0.7519], ["O", 0.2726, 0.8119, 0.7621], ["Si", 0.8809, 0.9621, 0.7744], ["Hf", 0.8772, 0.6836, 0.2394], ["O", 0.0002, 0.1414, 0.2699], ["O", 0.0742, 0.6204, 0.3211], ["O", 0.0156, 0.4652, 0.5841], ["O", 0.3261, 0.9336, 0.6578], ["Si", 0.6017, 0.456, 0.8587], ["O", 0.0879, 0.8056, 0.6116], ["Si", 0.4617, 0.5539, 0.6891], ["O", 0.8029, 0.9244, 0.7228], ["O", 0.2044, 0.5506, 0.5088], ["Si", 0.3482, 0.6418, 0.3122], ["O", 0.0303, 0.3797, 0.7844], ["Si", 0.7581, 0.7799, 0.86], ["O", 0.6855, 0.6754, 0.4438], ["O", 0.5221, 0.273, 0.5426], ["O", 0.7531, 0.9261, 0.4558], ["O", 0.178, 0.3884, 0.8589], ["O", 0.9958, 0.9196, 0.7845], ["O", 0.1524, 0.0699, 0.8592], ["O", 0.6836, 0.6558, 0.2327], ["Si", 0.9163, 0.5701, 0.7215], ["Si", 0.6523, 0.8599, 0.6985], ["Si", 0.19, 0.2613, 0.407], ["Si", 0.1301, 0.0548, 0.4866], ["O", 0.0488, 0.7978, 0.3937], ["O", 0.0521, 0.2931, 0.6977], ["O", 0.1864, 0.3741, 0.4404], ["Si", 0.4256, 0.2414, 0.3695], ["O", 0.4014, 0.4279, 0.5357], ["Si", 0.9762, 0.465, 0.3374], ["O", 0.4125, 0.7947, 0.335], ["O", 0.7539, 0.447, 0.2267], ["O", 0.1085, 0.9056, 0.4826], ["Si", 0.7104, 0.4603, 0.3493], ["Si", 0.7979, 0.8952, 0.6031], ["O", 0.7731, 0.3139, 0.6235], ["O", 0.5735, 0.6992, 0.7099], ["O", 0.3375, 0.2842, 0.6045], ["O", 0.9048, 0.6653, 0.4738], ["O", 0.0053, 0.3634, 0.3033], ["Si", 0.3825, 0.2745, 0.5472], ["O", 0.5479, 0.1839, 0.7102], ["Si", 0.3656, 0.4389, 0.5934], ["O", 0.3167, 0.2866, 0.7853], ["Si", 0.1485, 0.6902, 0.2696], ["Si", 0.9409, 0.1243, 0.5449], ["O", 0.376, 0.7237, 0.4307], ["Si", 0.7584, 0.5866, 0.4485], ["Hf", 0.3384, 0.7925, 0.5035], ["O", 0.8113, 0.2004, 0.7362], ["O", 0.0036, 0.048, 0.5142], ["O", 0.7923, 0.0884, 0.5248], ["O", 0.5947, 0.379, 0.8085], ["O", 0.8595, 0.5709, 0.5969], ["Si", 0.6429, 0.3166, 0.5027], ["Si", 0.7281, 0.8154, 0.4152], ["Si", 0.5723, 0.5711, 0.2724], ["O", 0.905, 0.7331, 0.3078], ["O", 0.7864, 0.369, 0.5305], ["O", 0.6983, 0.4335, 0.8975], ["O", 0.3716, 0.9652, 0.4763], ["O", 0.2264, 0.4535, 0.5975], ["O", 0.3106, 0.5251, 0.7002], ["O", 0.269, 0.1532, 0.5157], ["O", 0.2612, 0.5417, 0.356], ["O", 0.0012, 0.6406, 0.7705], ["Hf", 0.4126, 0.9655, 0.7212], ["O", 0.6012, 0.1949, 0.4635], ["Si", 0.6946, 0.929, 0.5099], ["O", 0.7306, 0.8443, 0.5493], ["O", 0.6698, 0.6194, 0.8483], ["Si", 0.4822, 0.8273, 0.3895], ["O", 0.9638, 0.4178, 0.8757], ["Si", 0.0551, 0.7677, 0.4518], ["O", 0.5621, 0.9251, 0.716], ["O", 0.6834, 0.8099, 0.9056], ["O", 0.9649, 0.1258, 0.7802], ["O", 0.9246, 0.6857, 0.6857], ["O", 0.3477, 0.3139, 0.3918], ["Hf", 0.263, 0.2747, 0.851], ["Si", 0.3277, 0.2819, 0.2686], ["O", 0.3918, 0.1045, 0.3977], ["O", 0.4887, 0.437, 0.7082], ["O", 0.819, 0.4283, 0.3213], ["O", 0.6827, 0.8841, 0.6403], ["O", 0.5353, 0.8685, 0.5108], ["O", 0.6373, 0.5173, 0.3127], ["O", 0.1509, 0.7028, 0.4583], ["Hf", 0.7452, 0.2929, 0.6949], ["O", 0.3886, 0.2292, 0.3107], ["O", 0.2921, 0.8069, 0.5706], ["O", 0.0444, 0.284, 0.5377], ["O", 0.3636, 0.0837, 0.7676], ["O", 0.791, 0.563, 0.3922], ["O", 0.1986, 0.6709, 0.6531], ["Si", 0.0791, 0.2737, 0.3051], ["Si", 0.9319, 0.7146, 0.6271], ["Si", 0.0528, 0.9161, 0.8397], ["O", 0.2626, 0.6438, 0.2639], ["O", 0.5345, 0.9831, 0.4041], ["O", 0.8559, 0.7984, 0.6187], ["O", 0.4743, 0.5543, 0.6282], ["O", 0.1371, 0.1162, 0.4326], ["Hf", 0.0725, 0.0203, 0.2579], ["Si", 0.0883, 0.4508, 0.8369], ["O", 0.7582, 0.4533, 0.7288], ["Si", 0.9736, 0.8403, 0.3538], ["Si", 0.4769, 0.064, 0.4365], ["O", 0.2188, 0.8557, 0.2723], ["O", 0.8578, 0.8593, 0.3804], ["Si", 0.1469, 0.7261, 0.7983], ["Hf", 0.1412, 0.4805, 0.6675], ["O", 0.1327, 0.832, 0.8357], ["O", 0.166, 0.6143, 0.8298], ["Si", 0.8548, 0.43, 0.5837], ["O", 0.9163, 0.8322, 0.8744], ["O", 0.4475, 0.3867, 0.8803], ["O", 0.5883, 0.3256, 0.3718], ["O", 0.2376, 0.3485, 0.2837], ["O", 0.4697, 0.616, 0.2915], ["O", 0.9155, 0.056, 0.5994], ["Hf", 0.1862, 0.5426, 0.4254], ["Si", 0.1224, 0.4419, 0.5508], ["O", 0.6051, 0.7974, 0.3809], ["O", 0.2509, 0.1599, 0.2309], ["O", 0.9652, 0.8672, 0.2154], ["O", 0.0006, 0.4573, 0.3947], ["O", 0.7636, 0.8772, 0.8153], ["O", 0.6557, 0.4462, 0.4737], ["Si", 0.2276, 0.8047, 0.6235], ["O", 0.0824, 0.9779, 0.326], ["O", 0.0906, 0.2305, 0.3601], ["H", 0.7815, 0.4145, 0.1982], ["H", 0.2881, 0.8982, 0.297], ["H", 0.7773, 0.4119, 0.2559], ["H", 0.5152, 0.3975, 0.2167], ["H", 0.9247, 0.3301, 0.8907], ["H", 0.7802, 0.4411, 0.8841], ["H", 0.5865, 0.7635, 0.9033], ["H", 0.2852, 0.0431, 0.7883]]}, "structure_after_r2scan": {"lattice_angstrom": [[11.424, 0.0, 0.0], [-5.712, 9.894, 0.0], [0.0, 0.0, 27.213]], "sites_fractional": [["W", 0.1144, 0.6766, 0.0598], ["Se", 0.7827, 0.3438, 0.9977], ["Se", 0.7821, 0.3429, 0.1191], ["W", 0.2824, 0.011, 0.0591], ["Se", 0.9483, 0.6781, 0.9981], ["Se", 0.9448, 0.6756, 0.1206], ["W", 0.1151, 0.1775, 0.0588], ["Se", 0.7845, 0.8459, 0.9992], ["Se", 0.7813, 0.8451, 0.1213], ["W", 0.2817, 0.5111, 0.0589], ["Se", 0.9482, 0.1772, 0.9975], ["Se", 0.9497, 0.1781, 0.1207], ["W", 0.448, 0.8438, 0.0594], ["Se", 0.1157, 0.5123, 0.9975], ["Se", 0.1161, 0.5106, 0.121], ["W", 0.4481, 0.3434, 0.0582], ["Se", 0.1146, 0.0096, 0.9978], ["Se", 0.1169, 0.0128, 0.1202], ["W", 0.6155, 0.6783, 0.0595], ["Se", 0.281, 0.3438, 0.9971], ["Se", 0.282, 0.3443, 0.1199], ["W", 0.782, 0.0115, 0.0596], ["Se", 0.4492, 0.6781, 0.9979], ["Se", 0.4481, 0.6771, 0.1208], ["W", 0.614, 0.1762, 0.0586], ["Se", 0.2807, 0.843, 0.9981], ["Se", 0.2814, 0.8442, 0.121], ["W", 0.7802, 0.5101, 0.0586], ["Se", 0.4481, 0.1767, 0.9969], ["Se", 0.449, 0.1781, 0.1202], ["W", 0.9486, 0.8449, 0.0601], ["Se", 0.6149, 0.5124, 0.9974], ["Se", 0.6132, 0.5089, 0.12], ["W", 0.9508, 0.3449, 0.059], ["Se", 0.6148, 0.0095, 0.9977], ["Se", 0.6144, 0.0108, 0.1207], ["O", 0.4747, 0.4164, 0.2415], ["O", 0.0414, 0.6435, 0.2277], ["Si", 0.9723, 0.2525, 0.7513], ["O", 0.977, 0.4777, 0.6976], ["Hf", 0.4479, 0.2817, 0.7514], ["O", 0.2924, 0.8228, 0.7663], ["Si", 0.8857, 0.9626, 0.7758], ["Hf", 0.8869, 0.6821, 0.2371], ["O", 0.0119, 0.141, 0.2687], ["O", 0.0834, 0.6183, 0.3198], ["O", 0.0193, 0.4537, 0.5879], ["O", 0.3403, 0.9291, 0.6561], ["Si", 0.5957, 0.4421, 0.8556], ["O", 0.1029, 0.8094, 0.6089], ["Si", 0.465, 0.5554, 0.6897], ["O", 0.8094, 0.9262, 0.7236], ["O", 0.2065, 0.5468, 0.5097], ["Si", 0.358, 0.6416, 0.3118], ["O", 0.0423, 0.3848, 0.787], ["Si", 0.7576, 0.7624, 0.8571], ["O", 0.6912, 0.6665, 0.4419], ["O", 0.5313, 0.2729, 0.5436], ["O", 0.767, 0.9186, 0.456], ["O", 0.1779, 0.3914, 0.8646], ["O", 0.0073, 0.9278, 0.7857], ["O", 0.1453, 0.0681, 0.8652], ["O", 0.6936, 0.6546, 0.2332], ["Si", 0.9345, 0.5813, 0.7231], ["Si", 0.6584, 0.861, 0.6992], ["Si", 0.1994, 0.261, 0.4068], ["Si", 0.1406, 0.0553, 0.4863], ["O", 0.0598, 0.7975, 0.3924], ["O", 0.0562, 0.2917, 0.7005], ["O", 0.1964, 0.3742, 0.4403], ["Si", 0.4352, 0.24, 0.37], ["O", 0.4128, 0.4297, 0.5364], ["Si", 0.9855, 0.4629, 0.336], ["O", 0.4222, 0.7946, 0.3349], ["O", 0.7611, 0.4475, 0.2271], ["O", 0.1215, 0.9071, 0.4814], ["Si", 0.7208, 0.4579, 0.3489], ["Si", 0.8065, 0.8937, 0.6039], ["O", 0.7748, 0.3206, 0.6296], ["O", 0.578, 0.6997, 0.7109], ["O", 0.3446, 0.2825, 0.6044], ["O", 0.9161, 0.668, 0.4731], ["O", 0.0162, 0.362, 0.3023], ["Si", 0.392, 0.2754, 0.5472], ["O", 0.5497, 0.1847, 0.7182], ["Si", 0.3734, 0.4379, 0.594], ["O", 0.2969, 0.2799, 0.7888], ["Si", 0.158, 0.6887, 0.2683], ["Si", 0.9484, 0.1208, 0.5447], ["O", 0.3836, 0.7211, 0.4301], ["Si", 0.7698, 0.5834, 0.4479], ["Hf", 0.348, 0.7883, 0.5026], ["O", 0.8173, 0.212, 0.7402], ["O", 0.0151, 0.0455, 0.5159], ["O", 0.8003, 0.0829, 0.5233], ["O", 0.5706, 0.3512, 0.8069], ["O", 0.8742, 0.5743, 0.5973], ["Si", 0.6536, 0.3141, 0.5046], ["Si", 0.7365, 0.8087, 0.4144], ["Si", 0.5829, 0.5706, 0.273], ["O", 0.9154, 0.7273, 0.3064], ["O", 0.7938, 0.3631, 0.5345], ["O", 0.6894, 0.4193, 0.8954], ["O", 0.3824, 0.9628, 0.4775], ["O", 0.2329, 0.4493, 0.5976], ["O", 0.314, 0.5271, 0.6995], ["O", 0.2809, 0.1565, 0.5142], ["O", 0.2701, 0.5414, 0.3556], ["O", 0.0221, 0.6548, 0.7711], ["Hf", 0.4179, 0.9695, 0.7207], ["O", 0.612, 0.1925, 0.4653], ["Si", 0.7046, 0.9224, 0.5091], ["O", 0.74, 0.841, 0.55], ["O", 0.675, 0.6041, 0.8406], ["Si", 0.4911, 0.826, 0.3896], ["O", 0.965, 0.4262, 0.8757], ["Si", 0.0663, 0.7689, 0.4506], ["O", 0.569, 0.9283, 0.7152], ["O", 0.6724, 0.7759, 0.9027], ["O", 0.9619, 0.1257, 0.7832], ["O", 0.9478, 0.6955, 0.6852], ["O", 0.3578, 0.3129, 0.3927], ["Hf", 0.2565, 0.273, 0.8559], ["Si", 0.3383, 0.2801, 0.2685], ["O", 0.4023, 0.1048, 0.3995], ["O", 0.4847, 0.4337, 0.7095], ["O", 0.8279, 0.4249, 0.3204], ["O", 0.6899, 0.88, 0.6407], ["O", 0.5451, 0.8608, 0.5083], ["O", 0.6465, 0.5176, 0.3142], ["O", 0.1611, 0.7025, 0.4574], ["Hf", 0.7468, 0.3044, 0.7017], ["O", 0.3956, 0.2258, 0.3115], ["O", 0.3058, 0.8017, 0.5701], ["O", 0.0503, 0.2807, 0.5373], ["O", 0.3125, 0.072, 0.7453], ["O", 0.8039, 0.5581, 0.3922], ["O", 0.2011, 0.6663, 0.6518], ["Si", 0.0901, 0.2724, 0.3043], ["Si", 0.9483, 0.7194, 0.6267], ["Si", 0.0571, 0.9168, 0.842], ["O", 0.2735, 0.6436, 0.2633], ["O", 0.5436, 0.9816, 0.4048], ["O", 0.8697, 0.8012, 0.619], ["O", 0.4811, 0.5535, 0.6289], ["O", 0.1431, 0.1156, 0.4326], ["Hf", 0.0831, 0.0194, 0.2559], ["Si", 0.0939, 0.4567, 0.8398], ["O", 0.776, 0.4724, 0.7331], ["Si", 0.9825, 0.8363, 0.3518], ["Si", 0.487, 0.0628, 0.4378], ["O", 0.2276, 0.8544, 0.271], ["O", 0.864, 0.8511, 0.3786], ["Si", 0.1633, 0.7363, 0.8014], ["Hf", 0.1418, 0.4756, 0.6677], ["O", 0.1444, 0.84, 0.8381], ["O", 0.1768, 0.6207, 0.8327], ["Si", 0.8607, 0.4279, 0.5877], ["O", 0.9159, 0.8188, 0.8727], ["O", 0.4459, 0.3864, 0.8801], ["O", 0.5981, 0.3231, 0.3714], ["O", 0.249, 0.3477, 0.2837], ["O", 0.4798, 0.6149, 0.2924], ["O", 0.9212, 0.0557, 0.5997], ["Hf", 0.1935, 0.5402, 0.4242], ["Si", 0.1275, 0.4376, 0.5518], ["O", 0.6135, 0.7958, 0.3815], ["O", 0.2637, 0.1592, 0.2304], ["O", 0.9704, 0.8664, 0.2147], ["O", 0.0095, 0.4553, 0.3936], ["O", 0.7676, 0.8688, 0.8151], ["O", 0.6712, 0.4444, 0.4749], ["Si", 0.2385, 0.8016, 0.6221], ["O", 0.0884, 0.9755, 0.3243], ["O", 0.1017, 0.2305, 0.3595], ["H", 0.7808, 0.4102, 0.1979], ["H", 0.302, 0.8993, 0.2937], ["H", 0.7862, 0.4116, 0.2556], ["H", 0.5196, 0.4019, 0.2135], ["H", 0.9179, 0.3358, 0.8887], ["H", 0.7804, 0.4447, 0.8855], ["H", 0.5769, 0.7126, 0.9018], ["H", 0.2184, 0.0299, 0.7546]]}, "definitions": "The barrier for holes is the channel's valence edge less the insulator's, and that for electrons is the insulator's conduction edge less the channel's. By our own rule, the glass's valence edge passes over one filled level for every 20 anions, which in oxides usually puts it 0.2 to 0.7 eV under the highest, and with nitrogen can put it further. Its conduction edge passes over up to as many empty levels that are spread over fewer than ten atoms.", "run_times": ["r²SCAN and HSE06 on the channel in our DFT code, 2 runs (3 to 12 atoms): 24 to 45 s each on 16 vCPUs (AMD EPYC, Intel Xeon).", "melt, quench and vibrations of the glass with PET-MAD, 6 runs (105 atoms): 878 to 936 s each on 4 vCPUs (Intel Xeon).", "r²SCAN relaxation of the glass in our DFT code, 6 runs (105 atoms): 92 to 231 s each on 16 vCPUs (AMD EPYC, Intel Xeon).", "levels of the glass in our DFT code, once with HSE06 and twice with dielectric-dependent PBE0, 6 runs (105 atoms): 227 to 608 s each on 16 vCPUs (AMD EPYC, Intel Xeon).", "melt and quench of the film with PET-MAD, 16 runs (147 atoms): 2,229 to 2,864 s each on 4 vCPUs (AMD EPYC).", "relaxation of the sheet on the film with PET-MAD and D3, 16 runs (183 atoms): 374 to 1,262 s each on 4 vCPUs (AMD EPYC).", "r²SCAN+rVV10 relaxation of the stack in our DFT code, 16 runs (183 atoms): 107 to 355 s each on 16 vCPUs (AMD EPYC, Intel Xeon)."]}